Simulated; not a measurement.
{"title": "SiH₄(g) + H* → SiH₃* + H₂(g), at a surface Si atom on H-covered Si(001)-2×1", "sort": "exchange with a surface group", "process": "epitaxy on Si from the vapour, or its doping, pretreatment or contamination", "equation": "SiH₄(g) + H* → SiH₃* + H₂(g)", "surface": "H-covered Si(001)-2×1: rows of dimers, eight to a cell. Each dangling bond bears H. The site is a surface Si atom. In the equation, * marks a group on the surface.", "molecules": ["silane"], "series": [{"series": "exchange with a surface group, as the reaction changes (crystal: Si; face: (001)-2×1; cover of the other sites: H; at a surface Si atom)", "what_changes": "the reaction", "here": "SiH₄(g) + H* → SiH₃* + H₂(g)"}, {"series": "exchange with a surface group, as the crystal changes (reaction: SiH₄(g) + H* → SiH₃* + H₂(g); face: (001)-2×1; cover of the other sites: H)", "what_changes": "the crystal", "here": "Si, at a surface Si atom"}, {"series": "exchange with a surface group, as the crystal changes (reaction: SiH₄(g) + H* → SiH₃* + H₂(g); face: (001)-2×1; cover of the other sites: H; strain: that of growth on Si; at a surface Si atom)", "what_changes": "the crystal", "here": "Si"}, {"series": "exchange with a surface group, as the face changes (reaction: SiH₄(g) + H* → SiH₃* + H₂(g); crystal: Si; cover of the other sites: H)", "what_changes": "the face", "here": "(001)-2×1, at a surface Si atom"}, {"series": "exchange with a surface group, as the site's atoms change (reaction: SiH₄(g) + H* → SiH₃* + H₂(g); crystal: Si; face: (001)-2×1; cover of the other sites: H)", "what_changes": "the site's atoms", "here": "at a surface Si atom"}, {"series": "exchange with a surface group, as the strain changes (reaction: SiH₄(g) + H* → SiH₃* + H₂(g); crystal: Si; face: (001)-2×1; cover of the other sites: H; at a surface Si atom)", "what_changes": "the strain", "here": "none"}, {"series": "exchange with a surface group, as a guest atom changes (reaction: SiH₄(g) + H* → SiH₃* + H₂(g); crystal: Si; face: (001)-2×1; cover of the other sites: H; at a surface Si atom)", "what_changes": "a guest atom", "here": "none"}], "method": {"slab": "The slab has 7 atomic layers, and was built at the bulk's r²SCAN+rVV10 lattice constants. Its lowest two layers are held, as is the underside's ending of H. The top's reconstruction and cover were chosen, and weren't tested against others. For this record DFT relaxed all but the 64 held atoms of the slab's 160 (Si₁₁₂H₄₈), in a periodic cell of 15.37 by 15.37 Å at 90° (2.36 nm²) that is 30 Å high.", "dft": "Plane-wave PAW DFT in our DFT code, with a cutoff of 510 eV (around which the plane waves fade out), the single k-point (0.25, 0.25), Gaussian smearing of 0.02 eV and a dipole correction. Each gas is one molecule in a box, at the same cutoff. Structures were converged on r²SCAN+rVV10's own forces, to 0.03 eV/Å unless a doubt says otherwise, by our optimiser, in which a learned potential only chooses the next point. Each energy is then a single point with a search for lower electronic states, magnetic ones included. The values in HSE06-D3(BJ), rev-vdW-DF2, RPBE and ωB97M-V are such single points on r²SCAN+rVV10's structures, and not those methods' own minima or saddles. RPBE has no dispersion term, so can put a state that dispersion binds, as it does a large adsorbed molecule, far too high.", "search": "Paths were searched with the potential PET-MAD (PET-MAD-S 1.6, learned from r²SCAN without spin), with D3(BJ) added. From 2 choices of reacting atoms it relaxed 112 poses with the bonds half made, tried to climb from 22 of them to saddles, and drove the bonds from 10 other starts, and found 12 paths, repeats included. The choices were of these sorts: the two bonds swap partners; the molecule's Si atom gives one of its own H atoms to the leaving group, and takes the surface's. 5 of the lowest paths were then tried in DFT. The record gives one that runs downhill from the gas if there is one, and otherwise the lowest, preferring those without side reactions. Each saddle has a negative curvature in DFT, and was followed down on both sides. A lower path, or another reaction altogether, may exist. Any barrier between the gas and the path's start wasn't searched for in DFT.", "clusters": "A value “on a cluster” is the slab's in ωB97M-V, plus the named method's less ωB97M-V's on H14Si5, which is cut from each structure around the reacting atoms, with H on its 8 cut bonds. A gas is its own cluster. Those runs are our DFT code's, all-electron and scalar-relativistic, with the functionals in x2c-TZVPPall with added diffuse functions, and with no counterpoise correction. CCSD(T) is on restricted Hartree–Fock orbitals, with a frozen core and frozen natural orbitals, in x2c-TZVPPall, and MP2 adds the step to x2c-QZVPPall with diffuse functions, without extrapolating. Whatever the cluster leaves out, such as most of a molecule's binding by dispersion, stays the hybrid's. As a test of the cut, the change from r²SCAN+rVV10 to ωB97M-V in the barrier differs by 0.01 eV between cluster and slab, or 1% of that value.", "zero_point_terms": "They are harmonic, from the vibrations of 11 atoms at and around the reacting bonds, with all the others held. Each is for r²SCAN+rVV10's own states, and needn't suit a method whose value is between others.", "warnings": "The optimiser's points go through the program's interface for dynamics, which can warn of a trajectory's energy whenever the search jumps to an unrelated structure. A real change of electronic state at a given structure shows against its single point, and is then listed as a doubt."}, "known_errors": ["This sort of step hasn't been checked against measurements. Where 17 of our saddles' energies from the gas were set against experiments, mostly for small molecules on silicon and metals, r²SCAN+rVV10 was off by 0.38 eV on average (70% of their mean size), and too low in 16. On the same structures the error was 0.30 eV (55%) in rev-vdW-DF2, 0.28 eV (51%) in RPBE.", "In 94 random steps of this kind, a second search with two to four times the tries found a path more than 0.1 eV lower, or one with no barrier, in 6, where barriers averaged 1.0 eV. Six slower ones hadn't ended, and neither search can find a mechanism that wasn't among its routes.", "On our structures, mostly of non-metals, VASP's single points repeated 133 of r²SCAN+rVV10's barriers to 0.008 eV on average (1% of their mean size), and 159 reaction energies to 0.012 eV (1%). A finer k-mesh moved such values by under 0.01 eV on average (under 1%), and by 0.17 eV at most.", "Energies are electronic ones, extrapolated to no smearing, with no zero-point, thermal or entropy terms and no spin–orbit coupling. They hold for this slab and coverage, and the slab's size wasn't varied for this case."], "reacting_bonds": {"site_and_mechanism": "the molecule's Si atom gives one of its own H atoms to the leaving group, and takes the surface's", "bonds_to_form": ["Si161–Si11", "Si161–H159", "H163–H162"], "bonds_to_break": ["Si161–H162", "Si161–H163", "Si11–H159"]}, "outcome": "One saddle was found on the path.", "values": [{"quantity": "barrier", "definition": "The energy of the saddle less that of the adsorbed complex. The path itself starts 0.05 eV above the latter, and no barrier between those two was calculated.", "eV": {"r²SCAN+rVV10": 2.4, "CCSD(T) on a cluster": 2.63, "HSE06-D3(BJ)": 2.47, "rev-vdW-DF2": 2.29, "RPBE": 2.2, "ωB97M-V": 2.57}, "agreement": "The slab's 4 methods with dispersion span 0.28 eV, or 12% of r²SCAN+rVV10's value.", "zero_point_term_to_add_eV": {"r²SCAN+rVV10": -0.13}}, {"quantity": "saddle's energy from the gas", "definition": "The energy of the saddle less that of the reactants apart. It's negative where the saddle lies below the gas's level.", "eV": {"r²SCAN+rVV10": 2.21, "CCSD(T) on a cluster": 2.37, "HSE06-D3(BJ)": 2.17, "rev-vdW-DF2": 2.09, "RPBE": 2.38, "ωB97M-V": 2.31}, "agreement": "The slab's 4 methods with dispersion agree on the sign, and span 0.22 eV, or 10% of r²SCAN+rVV10's value. RPBE, without dispersion, has the same sign as r²SCAN+rVV10.", "zero_point_term_to_add_eV": {"r²SCAN+rVV10": -0.09}}, {"quantity": "reverse barrier", "definition": "The energy of the saddle less that of the path's end.", "eV": {"r²SCAN+rVV10": 2.4, "CCSD(T) on a cluster": 2.55, "HSE06-D3(BJ)": 2.5, "rev-vdW-DF2": 2.33, "RPBE": 2.3, "ωB97M-V": 2.45}, "agreement": "The slab's 4 methods with dispersion span 0.17 eV, or 7% of r²SCAN+rVV10's value.", "zero_point_term_to_add_eV": {"r²SCAN+rVV10": -0.04}}, {"quantity": "largest rise", "definition": "Each method's own largest rise from one state to a later one, between the reactants and the products, among the states that it calculated. In r²SCAN+rVV10 it's from the adsorbed complex to the saddle.", "eV": {"r²SCAN+rVV10": 2.4, "CCSD(T) on a cluster": 2.63, "HSE06-D3(BJ)": 2.47, "rev-vdW-DF2": 2.29, "RPBE": 2.38, "ωB97M-V": 2.57}, "agreement": "The slab's 4 methods with dispersion span 0.28 eV, or 12% of r²SCAN+rVV10's value.", "zero_point_term_to_add_eV": {"r²SCAN+rVV10": -0.13}}, {"quantity": "adsorption energy", "definition": "The energy of the adsorbed complex less that of the reactants apart. It's negative where the gas binds, before it reacts. Only places near the reacting sites were searched.", "eV": {"r²SCAN+rVV10": -0.19, "CCSD(T) on a cluster": -0.26, "HSE06-D3(BJ)": -0.3, "rev-vdW-DF2": -0.2, "RPBE": 0.18, "ωB97M-V": -0.27}, "agreement": "The slab's 4 methods with dispersion agree on the sign, and span 0.11 eV, or 58% of r²SCAN+rVV10's value. RPBE, without dispersion, has the opposite sign to r²SCAN+rVV10.", "zero_point_term_to_add_eV": {"r²SCAN+rVV10": 0.04}}, {"quantity": "reaction energy", "definition": "The energy of the products apart less that of the reactants apart. It's negative where the step releases energy. The surface after was relaxed from this path's end, and may not be in its lowest form.", "eV": {"r²SCAN+rVV10": -0.17, "CCSD(T) on a cluster": -0.14, "HSE06-D3(BJ)": -0.28, "rev-vdW-DF2": -0.21, "RPBE": 0.02, "ωB97M-V": -0.09}, "agreement": "The slab's 4 methods with dispersion agree on the sign, and span 0.19 eV, or 112% of r²SCAN+rVV10's value.", "zero_point_term_to_add_eV": {"r²SCAN+rVV10": -0.1}}, {"quantity": "reaction energy before anything leaves", "definition": "The energy of the path's end less that of the reactants apart.", "eV": {"r²SCAN+rVV10": -0.19, "CCSD(T) on a cluster": -0.18, "HSE06-D3(BJ)": -0.32, "rev-vdW-DF2": -0.24, "RPBE": 0.09, "ωB97M-V": -0.14}, "agreement": "The slab's 4 methods with dispersion agree on the sign, and span 0.18 eV, or 95% of r²SCAN+rVV10's value. RPBE, without dispersion, has the opposite sign to r²SCAN+rVV10.", "zero_point_term_to_add_eV": {"r²SCAN+rVV10": -0.05}}, {"quantity": "desorption energy of what leaves", "definition": "The energy of the products apart less that of the path's end. It includes the surface's relaxation afterwards, and no barrier to it was searched for.", "eV": {"r²SCAN+rVV10": 0.02, "CCSD(T) on a cluster": 0.04, "HSE06-D3(BJ)": 0.05, "rev-vdW-DF2": 0.03, "RPBE": -0.07, "ωB97M-V": 0.05}, "agreement": "The slab's 4 methods with dispersion agree on the sign, and span 0.03 eV.", "zero_point_term_to_add_eV": {"r²SCAN+rVV10": -0.06}}], "rate_constants": {"about": "log₁₀ of rates in s⁻¹ over one saddle at one site, by harmonic transition-state theory. Each takes its method's energies, and r²SCAN+rVV10's quantum vibrations of the atoms that the zero-point terms cover, with those under 50 cm⁻¹ raised to that. The spread is that of the methods with dispersion. It isn't the whole error, since tunnelling, other paths, anharmonic motion and the other atoms' entropy are left out. None is given where a barrier is too low for the theory, or from a molecule that the method binds by under 3kT. They haven't been checked against measurements, and aren't rates of growth or etching.", "tables": [{"of": "From the gas over the saddle. It's for a free site and an ideal gas at 1 Torr, and holds while adsorbed molecules mostly desorb again. None is given where they would mostly fill the site.", "rates": [{"celsius": 400, "log10_per_second": {"r²SCAN+rVV10": -11.2, "CCSD(T) on a cluster": -12.4, "HSE06-D3(BJ)": -10.9, "rev-vdW-DF2": -10.3, "RPBE": -12.4, "ωB97M-V": -11.9}, "spread_in_decades": 2.1}, {"celsius": 600, "log10_per_second": {"r²SCAN+rVV10": -7.3, "CCSD(T) on a cluster": -8.2, "HSE06-D3(BJ)": -7.0, "rev-vdW-DF2": -6.6, "RPBE": -8.2, "ωB97M-V": -7.8}, "spread_in_decades": 1.6}, {"celsius": 800, "log10_per_second": {"r²SCAN+rVV10": -4.8, "CCSD(T) on a cluster": -5.5, "HSE06-D3(BJ)": -4.6, "rev-vdW-DF2": -4.2, "RPBE": -5.6, "ωB97M-V": -5.2}, "spread_in_decades": 1.3}, {"celsius": 1000, "log10_per_second": {"r²SCAN+rVV10": -3.0, "CCSD(T) on a cluster": -3.6, "HSE06-D3(BJ)": -2.9, "rev-vdW-DF2": -2.6, "RPBE": -3.7, "ωB97M-V": -3.4}, "spread_in_decades": 1.0}]}, {"of": "From the adsorbed complex over the saddle. The molecule can desorb instead, so this doesn't rank gases by how readily they react.", "rates": [{"celsius": 400, "log10_per_second": {"r²SCAN+rVV10": null, "CCSD(T) on a cluster": -5.3, "HSE06-D3(BJ)": -4.0, "rev-vdW-DF2": null, "RPBE": null, "ωB97M-V": -4.8}}, {"celsius": 600, "log10_per_second": {"r²SCAN+rVV10": null, "CCSD(T) on a cluster": null, "HSE06-D3(BJ)": 0.1, "rev-vdW-DF2": null, "RPBE": null, "ωB97M-V": -0.5}}]}]}, "states": {"about": "All of these are r²SCAN+rVV10's, unless a key names another method. An atom's number is its place in the cell, and a bonded neighbour is any atom within about 1.3 times the sum of the covalent radii, which at a saddle can be a mere contact. Energies count from the surface before the step, with any arriving gas far away. An imaginary wavenumber is from DFT's curvature along a direction that the optimiser's model gave, so its size is a lower limit. Stiff vibrations are the harmonic ones above 1300 cm⁻¹, of the atoms around the reacting bonds alone. Bader's charges are left out where their basins were doubtful, and on a slab with covalent bonds between like atoms, where their signs can mislead. Löwdin's are on another scale, and are too positive by the electrons that their orbitals miss, as their mean shows. A slab's gap and edges are those of the whole thin slab at its k-points, surface states and underside included, so they aren't the material's own. Those points omit Γ, so they can overstate even the slab's gap, and serve only to compare states. Where a molecule has no bound empty level, its LUMO is a state of its box. The dipole is the whole cell's, and is positive where its positive end is on top.", "in_order": [{"state": "the surface before the step", "is": "a minimum", "lengths_Å": {"Si11–H159": 1.49}, "stiff_vibrations_per_cm": [2154, 2161], "bonded_neighbours_Å": {"Si11": "H159 1.49, Si23 2.36, Si27 2.36, Si12 2.41", "H159": "Si11 1.49"}, "loewdin_charges_e": {"Si11": 0.15, "H159": -0.04, "mean of all atoms": 0.04}, "gap_eV": {"r²SCAN+rVV10": 1.98, "HSE06-D3(BJ)": 2.43}, "band_edges_from_the_vacuum_eV": {"r²SCAN+rVV10": {"highest_filled": -5.37, "lowest_empty": -3.4}, "HSE06-D3(BJ)": {"highest_filled": -5.62, "lowest_empty": -3.19}}, "dipole_e_Å": 0.21}, {"state": "the arriving gas", "is": "a molecule of SiH₄", "lengths_Å": {"H163–H162": 2.42, "Si161–H162": 1.48, "Si161–H163": 1.48}, "stiff_vibrations_per_cm": [2237, 2242, 2243, 2244], "bonded_neighbours_Å": {"Si161": "H164 1.48, H163 1.48, H162 1.48, H165 1.48", "H162": "Si161 1.48", "H163": "Si161 1.48"}, "loewdin_charges_e": {"Si161": 0.56, "H162": -0.08, "H163": -0.08, "mean of all atoms": 0.05}, "homo_lumo_gap_eV": {"r²SCAN+rVV10": 8.81, "HSE06-D3(BJ)": 9.0}}, {"state": "the adsorbed complex", "is": "a minimum off the path, the lowest that was found with the gas whole, which may lie at another site", "energy_eV": -0.19, "lengths_Å": {"H163–H162": 2.42, "Si161–H162": 1.48, "Si161–H163": 1.48, "Si161–H154": 2.98, "Si161–H159": 2.98}, "stiff_vibrations_per_cm": [2155, 2163, 2216, 2232, 2236, 2241], "bonded_neighbours_Å": {"H154": "Si10 1.49", "H159": "Si11 1.49", "Si161": "H162 1.48, H164 1.48, H163 1.48, H165 1.48", "H162": "Si161 1.48", "H163": "Si161 1.48"}, "loewdin_charges_e": {"H154": -0.06, "H159": -0.06, "Si161": 0.53, "H162": -0.08, "H163": -0.07, "mean of all atoms": 0.04}, "gap_eV": {"r²SCAN+rVV10": 1.97, "HSE06-D3(BJ)": 2.43}, "dipole_e_Å": 0.21}, {"state": "the path's start", "is": "a minimum", "energy_eV": -0.14, "lengths_Å": {"Si161–Si11": 4.06, "Si161–H159": 3.04, "H163–H162": 2.42, "Si161–H162": 1.48, "Si161–H163": 1.48, "Si11–H159": 1.49}}, {"state": "the saddle", "is": "a saddle", "energy_eV": 2.21, "lengths_Å": {"Si161–Si11": 3.71, "Si161–H159": 2.81, "H163–H162": 1.15, "Si161–H162": 1.52, "Si161–H163": 1.65, "Si11–H159": 1.5}, "angles_deg": {"H162–Si161–Si11": 144, "H163–Si161–Si11": 173, "H159–Si11–Si161": 43, "H162–Si161–H159": 165, "H163–Si161–H159": 152, "Si11–H159–Si161": 115, "Si161–H162–H163": 75, "Si161–H163–H162": 63}, "imaginary_wavenumber_per_cm": 1055, "stiff_vibrations_per_cm": [1668, 2126, 2136, 2165, 2209, 2232], "bonded_neighbours_Å": {"Si11": "H159 1.50, Si23 2.36, Si27 2.36, Si12 2.41", "H159": "Si11 1.50", "Si161": "H165 1.48, H164 1.48, H162 1.52, H163 1.65", "H162": "Si161 1.52", "H163": "Si161 1.65"}, "loewdin_charges_e": {"Si11": 0.15, "H159": -0.06, "Si161": 0.13, "H162": 0.08, "H163": 0.11, "mean of all atoms": 0.04}, "gap_eV": {"r²SCAN+rVV10": 1.97, "HSE06-D3(BJ)": 2.42}, "dipole_e_Å": 0.25}, {"state": "the path's end", "is": "a minimum", "energy_eV": -0.19, "lengths_Å": {"Si161–Si11": 2.34, "Si161–H159": 1.49, "H163–H162": 0.74, "Si161–H162": 3.62, "Si161–H163": 3.31, "Si11–H159": 3.15}, "stiff_vibrations_per_cm": [2162, 2196, 2205, 2214, 4394], "bonded_neighbours_Å": {"Si11": "Si161 2.34, Si23 2.36, Si27 2.36, Si12 2.41", "H159": "Si161 1.49", "Si161": "H164 1.49, H165 1.49, H159 1.49, Si11 2.34", "H162": "H163 0.74", "H163": "H162 0.74"}, "loewdin_charges_e": {"Si11": 0.0, "H159": -0.07, "Si161": 0.4, "H162": 0.03, "H163": 0.04, "mean of all atoms": 0.04}, "gap_eV": {"r²SCAN+rVV10": 1.97, "HSE06-D3(BJ)": 2.43}, "dipole_e_Å": 0.21}, {"state": "the surface after the step", "is": "a minimum", "lengths_Å": {"Si161–Si11": 2.34, "Si161–H159": 1.49, "Si11–H159": 3.17}, "stiff_vibrations_per_cm": [2152, 2203, 2212, 2216], "bonded_neighbours_Å": {"Si11": "Si161 2.34, Si23 2.36, Si27 2.36, Si12 2.41", "H159": "Si161 1.49", "Si161": "H164 1.48, H165 1.49, H159 1.49, Si11 2.34"}, "loewdin_charges_e": {"Si11": 0.0, "H159": -0.07, "Si161": 0.41, "mean of all atoms": 0.04}, "gap_eV": {"r²SCAN+rVV10": 1.98, "HSE06-D3(BJ)": 2.43}, "band_edges_from_the_vacuum_eV": {"r²SCAN+rVV10": {"highest_filled": -5.38, "lowest_empty": -3.4}, "HSE06-D3(BJ)": {"highest_filled": -5.63, "lowest_empty": -3.2}}, "dipole_e_Å": 0.2}, {"state": "the leaving gas", "is": "a molecule of H₂", "lengths_Å": {"H163–H162": 0.74}, "stiff_vibrations_per_cm": [4432], "bonded_neighbours_Å": {"H162": "H163 0.74", "H163": "H162 0.74"}, "loewdin_charges_e": {"H162": 0.04, "H163": 0.04, "mean of all atoms": 0.04}, "homo_lumo_gap_eV": {"r²SCAN+rVV10": 10.91, "HSE06-D3(BJ)": 11.49}}]}, "structures": {"about": "Positions in Å of the reacting groups and the atoms that hold them, with the vacuum along +z. The slab is periodic in its plane, so two bonded atoms may be printed a cell apart. The minima and saddles are r²SCAN+rVV10's.", "the path's start": "Si11 8.41 7.68 14.98; Si12 10.81 7.68 14.99; Si23 7.80 5.76 13.76; Si27 7.80 9.61 13.78; H159 7.86 7.66 16.37; Si161 9.05 9.23 18.68; H162 9.68 9.66 17.41; H163 9.63 10.00 19.80; H164 7.59 9.48 18.62; H165 9.30 7.78 18.88", "the saddle": "Si11 8.41 7.67 14.98; Si12 10.82 7.68 14.99; Si23 7.80 5.76 13.75; Si27 7.79 9.61 13.79; H159 7.85 7.63 16.37; Si161 9.15 9.26 18.26; H162 9.99 10.31 18.96; H163 9.40 9.79 19.80; H164 7.73 9.56 18.60; H165 9.54 7.95 18.83", "the path's end": "Si11 8.39 7.68 15.00; Si12 10.80 7.68 14.99; Si23 7.81 5.77 13.75; Si27 7.80 9.61 13.77; H159 6.11 6.82 16.98; Si161 7.39 7.56 17.11; H162 10.08 9.85 17.92; H163 9.71 9.49 18.46; H164 7.10 8.92 17.64; H165 8.25 6.84 18.08"}, "run_times": ["relaxations with the learned potential PET-MAD and D3(BJ) (160 atoms): 26 s on 8 vCPUs (AMD EPYC).", "search for the step's paths with the learned potential PET-MAD and D3(BJ) (165 atoms): 3,326 s on 16 vCPUs (Intel Xeon).", "r²SCAN+rVV10 relaxation in our DFT code, with the learned potential PET-MAD choosing the steps, 5 runs (160 to 165 atoms): 54 to 116 s each on 16 vCPUs (AMD EPYC, Intel Xeon).", "r²SCAN+rVV10 single point in our DFT code, with a search for lower electronic states, 8 runs (160 to 165 atoms): 97 to 187 s each on 16 vCPUs (AMD EPYC).", "r²SCAN+rVV10 relaxation of a molecule in our DFT code, with the learned potential PET-MAD choosing the steps, 2 runs (2 to 5 atoms): 19 to 22 s each on 8 vCPUs (AMD EPYC).", "r²SCAN+rVV10 single point of a molecule in our DFT code, with a search for lower electronic states, 2 runs (2 to 5 atoms): 20 to 26 s each on 8 vCPUs (AMD EPYC).", "r²SCAN+rVV10 search for saddles and their ends in our DFT code, with the learned potential PET-MAD choosing the steps (165 atoms): 1,367 s on 16 vCPUs (AMD EPYC).", "rev-vdW-DF2 single point of a molecule in our DFT code, with a search for lower electronic states, 2 runs (2 to 5 atoms): 10 to 15 s each on 8 vCPUs (AMD EPYC).", "RPBE single point of a molecule in our DFT code, with a search for lower electronic states, 2 runs (2 to 5 atoms): 6 to 8 s each on 8 vCPUs (AMD EPYC).", "HSE06-D3(BJ) single point of a molecule in our DFT code, with a search for lower electronic states, 2 runs (2 to 5 atoms): 14 to 15 s each on 8 vCPUs (AMD EPYC).", "ωB97M-V single point of a molecule in our DFT code, with a search for lower electronic states, 2 runs (2 to 5 atoms): 37 to 45 s each on 8 vCPUs (AMD EPYC).", "rev-vdW-DF2 single point in our DFT code, with a search for lower electronic states (160 atoms): 88 s on 16 vCPUs (AMD EPYC).", "RPBE single point in our DFT code, with a search for lower electronic states (160 atoms): 75 s on 16 vCPUs (AMD EPYC).", "HSE06-D3(BJ) single point in our DFT code, with a search for lower electronic states (160 atoms): 23 s on one H200.", "ωB97M-V single point in our DFT code, with a search for lower electronic states (160 atoms): 132 s on one H200.", "rev-vdW-DF2 single points on 4 structures in our DFT code, with a search for lower electronic states (165 atoms): 394 s on 16 vCPUs (AMD EPYC).", "RPBE single points on 4 structures in our DFT code, with a search for lower electronic states (165 atoms): 335 s on 16 vCPUs (AMD EPYC).", "HSE06-D3(BJ) single points on 4 structures in our DFT code, with a search for lower electronic states (165 atoms): 92 s on one H200.", "ωB97M-V single points on 4 structures in our DFT code, with a search for lower electronic states (165 atoms): 328 s on one H200.", "r²SCAN+rVV10 force constants by finite differences in our DFT code, 5 runs (160 to 165 atoms): 543 to 1,152 s each on 16 vCPUs (AMD EPYC).", "r²SCAN+rVV10 force constants by finite differences in our DFT code, 2 runs (2 to 5 atoms): 33 to 48 s each on 8 vCPUs (AMD EPYC).", "single points of a molecule or a capped cluster in HSE06-D3(BJ), ωB97M-V, r²SCAN+rVV10, in a triple-zeta basis, in our DFT code, 7 runs (2 to 19 atoms): 3 to 16 s each on 8 vCPUs (AMD EPYC).", "CCSD(T) of a molecule or a capped cluster in a triple-zeta basis, with MP2 in a quadruple-zeta one, in our DFT code, 7 runs (2 to 19 atoms): 4 to 209 s each on 8 vCPUs (AMD EPYC)."]}